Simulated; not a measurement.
{"formula": "Pb(PF6)Br", "space_group": "P1", "property": "band gap", "method": {"name": "HSE06, without phonons or spin–orbit coupling, but for the values that name the coupling", "program": "dft", "known_error": "In our tests on ten halides of Tl or Pb, HSE06 without spin–orbit coupling missed the measured gap by 0.3 eV on average, either way."}, "notes": ["HSE06's band edges were sought on its k-mesh, at points where the ground state's bands lie at or near their edges, and where its own levels pointed to a narrower gap. So a place that symmetry doesn't fix is usually taken from those bands, and is only rough.", "The change that spin–orbit coupling makes to the gap is from HSE06 made self-consistent with it.", "In our tests on five halides of Tl or Pb, HSE06's gap with the coupling was 0.4 to 1.0 eV narrower than the measured one.", "Coordinates of k are in the reciprocal axes of the conventional cell."], "structure": {"cell": {"a": 4.662, "b": 4.962, "c": 6.945, "alpha": 90.84, "beta": 97.91, "gamma": 106.91}, "sites": [["Pb", "1a", 0, 0, 0], ["P", "1a", 0.7069, 0.079, 0.4255], ["Br", "1a", 0.3103, 0.6083, 0.8933], ["F", "1a", 0.3928, 0.8702, 0.4592], ["F", "1a", 0.5394, 0.1617, 0.2145], ["F", "1a", 0.6509, 0.3319, 0.5392], ["F", "1a", 0.7719, 0.8197, 0.3042], ["F", "1a", 0.8819, 0.9908, 0.6232], ["F", "1a", 1.0222, 0.2798, 0.3727]], "relaxed_in": "r²SCAN", "starting_structure": "a calculated one from the Alexandria database"}, "values": {"band_gap_eV": 4.62, "gap_type": "indirect", "valence_top_at": "near k = (0.22, 0.3, 0.07)", "conduction_bottom_at": "near k = (−0.37, 0.11, 0.09)", "least_direct_gap_eV": 4.78, "least_direct_gap_at": "zone-boundary point k = (0, 0.5, 0)", "band_gap_with_spin_orbit_eV": 3.62, "least_direct_gap_with_spin_orbit_eV": 3.95}, "ground_state": {"method": "r²SCAN", "program": "dft", "energy_above_hull_meV_per_atom": 32, "band_gap_eV": 4.1, "band_gap_with_spin_orbit_eV": 3.11, "magnetic_order": "none"}, "run_times": {"this_property": ["HSE06 single point with band energies, 2 runs (9 atoms): 8 s (40 k-points, bands at 11 k-points) and 20 s (24 k-points, bands at 5 k-points) on 16 vCPUs.", "HSE06+SOC single point with band energies (9 atoms, 24 k-points, bands at 5 k-points): 93 s on 16 vCPUs (Intel Xeon).", "Together these used 32 vCPU-minutes."]}}